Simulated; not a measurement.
{"formula": "FeTiO3", "space_group": "P1", "property": "the gap and the moments in a hybrid functional", "method": {"name": "a hybrid functional, starting from the crystal as relaxed in r²SCAN+U (U = 2.5 eV on Fe and 1.4 eV on Ti)", "program": "dft", "settings": {"hybrid": "r2SCANh"}, "run_in": "r²SCANh", "as_run": ["The DFT code calculated the crystal as relaxed in r²SCAN+U, with no atom moved and in its magnetic order, in r²SCANh, which has 10% exact exchange at every range, with the rest of exchange and correlation from r²SCAN."], "in_general": "Bands and any moments are made self-consistent in the hybrid from the ground state's magnetic order, with atoms held and without spin–orbit coupling. The less a crystal screens, the more exact exchange it needs. In our tests against 125 nonmagnetic solids' measured gaps, HSE06 was mostly nearer where PBE0 gave under 5 eV, which averaged 0.5 too wide. PBE0 was nearer above. Beyond 6.5 eV both fell short. The DFT code gives the levels and the moments, and our own scripts find the band edges among them."}, "notes": ["The DFT code calculated the crystal as relaxed in r²SCAN+U, with no atom moved and in its magnetic order, in r²SCANh, which has 10% exact exchange at every range, with the rest of exchange and correlation from r²SCAN."], "structure": {"cell": {"a": 5.078, "b": 5.108, "c": 5.515, "alpha": 116.76, "beta": 90.01, "gamma": 119.75}, "sites": [["Fe", "1a", 0, 0, 0], ["Fe", "1a", 0.2949, 0.5789, 0.8706], ["Ti", "1a", 0.501, 0.9979, 0.497], ["Ti", "1a", 0.7912, 0.5811, 0.374], ["O", "1a", 0.0818, 0.7764, 0.1919], ["O", "1a", 0.2027, 0.8017, 0.6663], ["O", "1a", 0.426, 0.5145, 0.2059], ["O", "1a", 0.585, 0.4562, 0.6677], ["O", "1a", 0.6946, 0.1242, 0.2058], ["O", "1a", 0.8633, 0.0686, 0.6753]], "relaxed_in": "r²SCAN+U (U = 2.5 eV on Fe and 1.4 eV on Ti)", "starting_structure": "a measured one from the Crystallography Open Database"}, "values": {"band_gap_by_r²SCANh_in_eV": 1.76}, "notes_on_the_results": {"notes": ["Band gap (r²SCANh): 1.76 eV, indirect. The least direct gap is 1.84 eV. That is in the zone of the magnetic cell, which is twice as large as the crystal's primitive cell and folds its bands. r²SCAN+U's own gap is 1.99 eV, and its least direct gap is 2.05 eV.", "Moments in r²SCANh: Fe1 3.43 (3.42 before), Fe2 3.42 (3.41 before) μB, with a net moment of 0.00 μB per formula unit."]}, "run_times": {"this_calculation": ["r²SCANh single point with band energies, 2 runs (20 atoms, 32 k-points, bands at 1 k-point, spin-polarised): 4.3 to 4.4 min each on 16 vCPUs (AMD EPYC).", "PBEsol+U single point, 2 runs (20 atoms, 18 k-points, spin-polarised): 10 to 22 s each on 4 vCPUs (AMD EPYC).", "PBEsol+U search for the lowest filling of the orbitals (20 atoms, 18 k-points, spin-polarised, light settings): 42 s on 4 vCPUs (AMD EPYC).", "Together these used 2.4 vCPU-hours."]}}